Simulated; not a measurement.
{"formula": "LiSbAt4", "space_group": "C2/m", "property": "refractive index and optical absorption", "method": {"name": "r²SCAN+rVV10 by independent particles, moved to HSE06's gap, without excitons, local fields, phonons or spin–orbit coupling", "program": "dft", "known_error": "In our test on PbTe, whose gap spin–orbit coupling nearly closes, this method falsely made it a solar cell of 28% efficiency."}, "notes": ["Local fields would lower the index and the absorption most for light polarised perpendicular to its layers. In our tests on four layered semiconductors, that index less the one within the layers was 0.2 to 0.6 too high, so a large birefringence may be half the real one, and a small one many times too small or of the wrong sign. If p, d or f levels of Sb and At form a band edge, spin–orbit coupling mixes them, which can brighten a weak or forbidden transition, though not one that parity forbids, and can shrink the spread between polarisations.", "The onsets share the error of HSE06's gap. We have no test against measurement on compounds of Po or At, and in our tests on 56 of Tl, Pb or Bi, HSE06 without spin–orbit coupling missed the measured gap by 0.5 eV on average, and was usually too wide.", "Coordinates of k are in the reciprocal axes of the conventional cell.", "The remaining notes are on the crystal's structure and ground state.", "Nearly all the compounds of At from which the hull is built are copies of like elements' compounds, so a missing competing phase is likelier than usual.", "Spin–orbit coupling, left out unless a result names it, is strong in At. In our r²SCAN tests it raised four astatides' formation energies by 0.2 eV per At atom, lowered KAtF₄'s by as much, and narrowed the astatides' gaps by up to 0.9 eV.", "The ground state's two gaps alone don't show whether spin–orbit coupling has inverted the bands.", "Without spin–orbit coupling, a narrow gap in r²SCAN+rVV10 of a compound of Sb, Te, Hg or Tl can be too wide as well as too narrow.", "With spin–orbit coupling a gap in r²SCAN+rVV10 is usually too narrow, unless the bands are inverted, so it needn't be nearer the real one than the gap without."], "caution": "Some of these results are doubtful; see the notes after them.", "values": {"refractive_index_at_long_wavelengths": 2.98, "electronic_permittivity": 8.88, "refractive_index_at_589_nm": 3.91, "refractive_index_at_589_nm_by_polarisation": {"nearly perpendicular to the bc plane": 3.58, "at 9° from c": 3.85, "along b": 4.26}, "birefringence_at_long_wavelengths": 0.072, "birefringence_at_589_nm": 0.683, "abbe_number": null, "onset_of_direct_absorption_at_1_per_μm_eV": 1.65, "onset_above_band_gap_eV": 0.29, "onset_of_direct_absorption_at_10_per_μm_eV": 2.07, "direct_absorption_at_589_nm_per_μm": 12, "efficiency_of_an_ideal_solar_cell_0.5_μm_thick_by_direct_absorption_percent": 23.4}, "structure": {"cell": {"a": 15.933, "b": 4.352, "c": 7.572, "beta": 117.76}, "sites": [["Li", "2a", 0, 0, 0], ["Sb", "2d", 0, 0.5, 0.5], ["At", "4i", 0.1337, 0, 0.464], ["At", "4i", 0.3763, 0, 0.0416]], "relaxed_in": "r²SCAN+rVV10", "starting_structure": "a guess, made by putting other elements into another crystal's structure, with its cell estimated from like compounds, by learned potentials and a fit to DFT's volumes"}, "ground_state": {"method": "r²SCAN+rVV10", "program": "dft", "energy_above_hull_meV_per_atom": 7, "magnetic_order": "none"}, "notes_on_the_results": {"notes": ["Spin–orbit coupling takes much of HSE06's gap, so this spectrum, which lacks it, may be far from the real one.", "Every transition is moved up by 0.32 eV, which makes the least direct gap 1.54 eV, as in HSE06. The band gap in HSE06 is 1.37 eV, and without phonons nothing is absorbed between the two.", "The transition across r²SCAN+rVV10's least direct gap, at the zone-boundary point k = (1, 0, 0), is weak: its Kane energy 2|p|²/m is 0.10 eV, as a mean over polarisations. The first transition at that point whose mean Kane energy is 1 eV or more lies 0.10 eV higher.", "Some polarisation reaches 1 per μm at 1.60 eV, and at 1.82 eV all of them do, a spread of 0.22 eV. The first polarisation lies at 30° from c and the last along b, 90° apart.", "Up to 9 eV, the mean ε₂, smoothed by 0.1 eV, has peaks of 19 at 3.4 eV and 6.2 at 7.0 eV.", "Light of 589 nm lies above the direct gap, so the index there is the real part of a complex one, which we haven't tested and which can change fast with the wavelength. The mean index doesn't rise from 656 nm to 486, where it is 3.74 and 3.67, so it has no Abbe number.", "Sunlight (AM1.5G) offers 34.1 mA/cm² above the band gap of 1.37 eV, of which a film 500 nm thick on a mirror, with no reflection at its front, absorbs 24.0 by direct transitions. With only the radiative loss of a perfect absorber with that gap, a film's efficiency would be 23.4%.", "Spin–orbit coupling, which is left out, narrows the least direct gap by 0.87 eV, and may move the onsets by as much. A solar cell's efficiency could be far from this one.", "Spin–orbit coupling may invert these bands, which would make this spectrum's edge false."]}, "run_times": {"this_property": ["HSE06 single point with band energies (6 atoms, 72 k-points, bands at 9 k-points): 49 s on 16 vCPUs (Intel Xeon).", "r²SCAN+rVV10 single point with independent-particle optics, 2 runs (6 atoms, 80 k-points): 43 s (1 k-point for the optics, 12 empty bands) and 14 min (40 empty bands, k·p interpolation between the k-points) on 4 vCPUs (Intel Xeon).", "Together these used 71 vCPU-minutes."]}}